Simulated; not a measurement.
{"formula": "K5GaI6", "space_group": "C2/m", "property": "relaxed structure and formation energy", "method": {"name": "r²SCAN+rVV10", "program": "our DFT code"}, "notes": ["A learned potential took the relaxation's first steps, and DFT finished it. No distortion of lower symmetry was looked for, except any that an order of spins or orbitals brings, so the crystal may be unstable against one.", "The values with spin–orbit coupling rest on a further run, with no atom moved. All the others leave it out. In our tests on six compounds, our DFT code and VASP differed by 0.01 eV per atom on average in the coupling's effect on the formation energy.", "The hull is built from a list of measured and predicted phases of these elements, in the same method. Most of those were relaxed by a learned potential and then loosely by DFT, which in a few left the potential's cell as it was.", "A label such as K1 counts that element's sites, in the structure's order.", "The formation energy is relative to bcc K, α-Ga and solid I₂.", "Our list of phases has no other structure of this formula, so none was compared.", "The gap of a halide in r²SCAN+rVV10 is typically 25 to 35% too narrow, by our tests."], "values": {"formation_energy_eV_per_atom": -1.447, "energy_above_hull_meV_per_atom": 39, "cohesive_energy_eV_per_atom": 2.81, "band_gap_eV": 3.94, "gap_is_direct": true, "least_direct_gap_eV": 3.94, "density_g_per_cm3": 3.41, "volume_Å3_per_atom": 41.63, "magnetic_order": "none", "formation_energy_with_spin_orbit_eV_per_atom": -1.433, "band_gap_with_spin_orbit_eV": 3.86, "least_direct_gap_with_spin_orbit_eV": 3.86, "dimensions_of_bonding": 3, "is_polar": false, "nearest_neighbours_Å": {"Ga–I": 3.37, "K–I": 3.46}, "neighbours": {"K1": "6 I (4 at 3.46 and 2 at 3.56 Å) [KI₆ octahedron, angles 87 to 93°]", "K2": "6 I (2 at 3.46, 2 at 3.48 and 2 at 3.54 Å) [KI₆ octahedron]", "K3": "6 I (4 at 3.47 and 2 at 3.48 Å) [KI₆ octahedron]", "Ga": "6 I at 3.37 Å [GaI₆ octahedron]", "I1": "1 Ga at 3.37 Å and 5 K (2 at 3.47, 2 at 3.48 and 1 at 3.56 Å)", "I2": "1 Ga at 3.37 Å and 5 K at 3.46 to 3.54 Å"}, "lowest_mixture_of_other_formulas": [{"formula": "KI", "space_group": "Fm-3m", "share_of_atoms": 0.75, "formation_energy_eV_per_atom": -1.693, "structure_is_from": "the Materials Project"}, {"formula": "KGaI3", "space_group": "P2_1/c", "share_of_atoms": 0.208, "formation_energy_eV_per_atom": -1.038, "structure_is_from": "OQMD"}, {"formula": "Ga", "share_of_atoms": 0.042}], "energy_above_that_mixture_meV_per_atom": 39}, "structure": {"cell": {"a": 8.49, "b": 14.705, "c": 8.49, "beta": 109.49}, "sites": [["K", "2a", 0, 0, 0], ["K", "4g", 0, 0.3311, 0], ["K", "4h", 0, 0.166, 0.5], ["Ga", "2d", 0, 0.5, 0.5], ["I", "4i", 0.2586, 0, 0.7446], ["I", "8j", 0.2429, 0.3381, 0.7436]], "relaxed_in": "r²SCAN+rVV10", "before_relaxation": {"source": "a calculated one from the Alexandria database", "space_group": "C2/m", "cell": {"a": 8.691, "b": 15.051, "c": 8.686, "beta": 109.52}, "sites": [["K", "2a", 0, 0, 0], ["K", "4g", 0, 0.3323, 0], ["K", "4h", 0, 0.1665, 0.5], ["Ga", "2d", 0, 0.5, 0.5], ["I", "4i", 0.259, 0, 0.7421], ["I", "8j", 0.2426, 0.3388, 0.744]]}}, "notes_on_the_results": {"notes": ["No moments survive from a start with parallel spins.", "The band gap is direct, at the zone-boundary point k = (0, 0, 0.5). Here k is in the reciprocal axes of the conventional cell."], "on_the_method": {"known_error": "On compounds with a large volume per atom in our tests, it missed measured formation enthalpies by 0.06 eV per atom and volumes by 1.7% on average. Its competing phases and elements may have used any of our builds. Put on one zero, their energies agreed within 0.13 meV per atom in nine of ten, but about one magnetic run in fifty ended in another state."}}, "run_times": {"relaxation_and_ground_state": ["The learned potential PET-MAD, first guess at the structure, which DFT may not use (12 atoms): 15 s on 4 vCPUs (AMD EPYC).", "Our DFT code, r²SCAN+rVV10 single point, 2 runs (12 atoms): 14 s (16 k-points) and 34 s (3×3×3 k-mesh, spin-polarised) on 4 vCPUs (Intel Xeon).", "Our DFT code, r²SCAN+rVV10 relaxation, 2 runs (12 atoms): 10 s (3×3×3 k-mesh, 5 steps) and 12 s (84 k-points, 2 steps) on 16 vCPUs (Intel Xeon).", "Our DFT code, r²SCAN+rVV10 single point with band energies, 2 runs (12 atoms, 3×3×3 k-mesh): 10 s (bands at 51 k-points) and 16 s (bands at 56 k-points) on 16 vCPUs (Intel Xeon).", "Our DFT code, r²SCAN+rVV10 single point with band energies (12 atoms, 3×3×3 k-mesh, bands at 10 k-points): 17 s on 4 vCPUs (Intel Xeon).", "Our DFT code, r²SCAN+rVV10+SOC single point with band energies (12 atoms, 16 k-points, bands at 10 k-points): 24 s on 16 vCPUs (Intel Xeon).", "Together these used 25 vCPU-minutes."]}}